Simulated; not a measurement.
{"formula": "Sc5CoAl4", "space_group": "P4/mmm", "property": "plasma frequency and Fermi velocity", "method": {"name": "r²SCAN", "program": "The DFT code and BoltzTraP2 26.3.1", "known_error": "In our tests on 28 metals, its plasma frequencies missed the measured ones by 13% in the median and were mostly too high, most of all in the magnets Fe and FeSn, at 1.7 and 2.6 times the measured."}, "notes": ["BoltzTraP2 interpolated the bands from 720 irreducible k-points. The sums over the Fermi surface are at 300 K, without spin–orbit coupling. The plasma frequency is Drude's, unscreened. All electrons are taken to have one mean free path λ, which isn't calculated. Correlations that make electrons heavier are left out.", "These are the figures of the magnetic order that is given, and can change much with that order.", "The remaining notes are on the crystal's structure and ground state.", "r²SCAN puts the magnetic metals Cr, Fe and Co too low in energy beside many of their compounds, so one that has been made can seem unstable, most of all where that element is among its competing phases.", "r²SCAN can give a metal moments that are too large, or that the real one lacks, and can choose the wrong order."], "values": {"plasma_frequency_eV": 3.16, "rms_fermi_velocity_1e5_m_per_s": 4.43, "resistivity_times_mean_free_path_1e-16_ohm_m2": 23.9, "lowest_plasma_frequency_eV": 2.35, "highest_plasma_frequency_eV": 3.5, "resistivity_times_mean_free_path_along_best_axis_1e-16_ohm_m2": 20.1, "resistivity_times_mean_free_path_along_worst_axis_1e-16_ohm_m2": 38.5, "spin_polarisation_of_current_percent": 24}, "structure": {"cell": {"a": 3.279, "c": 17.245}, "sites": [["Sc", "1a", 0, 0, 0], ["Sc", "2g", 0, 0, 0.207], ["Sc", "2g", 0, 0, 0.4135], ["Co", "1d", 0.5, 0.5, 0.5], ["Al", "2h", 0.5, 0.5, 0.1036], ["Al", "2h", 0.5, 0.5, 0.3103]], "relaxed_in": "r²SCAN", "starting_structure": "a calculated one from the Alexandria database"}, "ground_state": {"method": "r²SCAN", "program": "dft", "energy_above_hull_meV_per_atom": 3, "magnetic_order": "ferromagnetic"}, "notes_on_the_results": {"notes": ["The plasma frequency is 3.50 eV in the ab plane and 2.35 along c, with a root mean square of 3.16.", "The resistivity times λ is 20.1 × 10⁻¹⁶ Ω m² in the ab plane and 38.5 along c, with a harmonic mean of 23.9.", "The mean plasma frequency is 2.48 eV for the majority spin and 1.95 eV for the minority spin, which add in squares. In these sums the two spins have 0.21 and 0.15 states per eV and atom, with root-mean-square velocities of 4.56 and 4.25 × 10⁵ m/s. With one relaxation time, the current's spin polarisation is 24%, in favour of the majority spin."]}, "run_times": {"this_property": ["r²SCAN single point with band energies, 7 runs (10 atoms, 484 k-points, spin-polarised): from 16 s (bands at 128 k-points) to 34 s (bands at 720 k-points) on 16 vCPUs (AMD EPYC), summing to 2.7 min.", "BoltzTraP2, band interpolation and Boltzmann transport, 4 runs (10 atoms, 16 bands): from 7 s (304 irreducible k-points) to 10 s (128 irreducible k-points) on 4 vCPUs (Intel Xeon), summing to 35 s.", "Together these used 46 vCPU-minutes."]}}